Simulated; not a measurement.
{"formula": "MgMnZrS4", "space_group": "Imma", "property": "effective masses", "method": {"name": "r²SCAN without spin–orbit coupling or phonons, as the bare bands' conductivity masses, averaged over each edge's carriers at 300 K", "program": "The DFT code and BoltzTraP2 26.3.1", "known_error": "We have no test on magnets, whose masses depend strongly on the functional."}, "notes": ["A carrier's mass is the harmonic mean over directions.", "The distance to the next band is the least at one k-point, among the states within 0.1 eV of the edge.", "The moments are held in their order, which a real crystal may have lost at 300 K. Another order, even of nearly the same energy, can halve or double a heavy mass.", "The remaining notes are on the crystal's structure and ground state.", "r²SCAN can choose the wrong magnetic order, or give one to a crystal that really has none."], "caution": "Some of these results are doubtful; see the notes after them.", "values": {"electron_mass_mₑ": 0.61, "electron_masses_by_direction_mₑ": {"along b": 0.39, "along a": 0.53, "along c": 2.5}, "electron_density_of_states_mass_mₑ": 0.73, "effective_density_of_conduction_states_at_300_K_per_cm3": 1.6e+19, "distance_to_the_next_conduction_band_of_its_spin_eV": 0.0, "hole_mass_mₑ": 1.2, "hole_masses_by_direction_mₑ": {"along a": 0.69, "along b": 1.3, "along c": 3.2}, "hole_density_of_states_mass_mₑ": 1.5, "effective_density_of_valence_states_at_300_K_per_cm3": 4.5e+19, "distance_to_the_next_valence_band_of_its_spin_eV": 0.0}, "structure": {"cell": {"a": 7.448, "b": 7.539, "c": 10.75}, "sites": [["Mg", "4e", 0, 0.25, 0.6403], ["Mn", "4c", 0.25, 0.25, 0.25], ["Zr", "4a", 0, 0, 0], ["S", "8h", 0, 0.0202, 0.2374], ["S", "8i", 0.2377, 0.25, 0.0019]], "relaxed_in": "r²SCAN", "starting_structure": "a calculated one from the Alexandria database"}, "ground_state": {"method": "r²SCAN", "program": "dft", "energy_above_hull_meV_per_atom": 45, "magnetic_order": "antiferromagnetic"}, "notes_on_the_results": {"notes": ["The gap of these bands, 0.28 eV, is well under HSE06's, 1.03, so their edges may be other states than the real ones, or have other shapes.", "The real crystal may be a metal, without these band edges.", "The magnetic cell is twice as large as the crystal's primitive cell. That folds the bands, so the next band can be the same one, brought from another wavevector.", "The remaining notes are on the crystal's structure and ground state.", "Calculated moments can open a gap as narrow as this crystal's in one that is really a metal, as r²SCAN's do in TaSe₂, though a real gap may also be wider."]}, "run_times": {"this_property": ["r²SCAN single point with band energies, 6 runs (28 atoms, 150 k-points, spin-polarised): from 45 s (bands at 26 k-points) to 2.3 min (bands at 320 k-points) on 16 vCPUs (AMD EPYC), summing to 8.7 min.", "BoltzTraP2, band interpolation and Boltzmann transport (28 atoms, 10 bands, 409 irreducible k-points): 9 s on 4 vCPUs (AMD EPYC).", "Together these used 2.3 vCPU-hours."]}}